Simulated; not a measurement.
{"formula": "Sc5Zn3", "space_group": "P4/mmm", "property": "magnetic ordering temperature, exchange couplings and magnons", "method": {"name": "r²SCAN linear response, with a classical Monte Carlo", "program": "The DFT code and UppASD 6.0.2"}, "notes": ["The spins are turned slightly, with all the electrons free to relax, and the energy is mapped on E = −Σ J e·e over pairs of unit vectors, so a positive J favours parallel spins.", "The model leaves out anisotropy, which can hold a collinear order against a small gain.", "The Curie–Weiss temperature is much rougher than an ordering temperature, and can have the wrong sign where couplings compete.", "A coupling's neighbours are the number of such pairs that an atom of its first site has, on average.", "An element's sites are numbered as they come in the structure.", "The remaining notes are on the crystal's structure and ground state.", "r²SCAN can give a metal moments that are too large, or that the real one lacks, and can choose the wrong order."], "caution": "Some of these results are doubtful; see the notes after them.", "values": {"neel_temperature_K": 153, "mean_field_temperature_K": 344, "curie_weiss_temperature_K": 294, "model_keeps_the_order": false, "magnon_bandwidth_meV": null, "mean_spins_with_what_they_induce_μB": {"Sc2": 0.71, "Sc3": 0.66}, "chief_couplings": [{"pair": "Sc2–Sc3", "distance_Å": 3.25, "neighbours": 4, "spins": "parallel", "J_meV": 22.3}, {"pair": "Sc2–Sc2", "distance_Å": 3.34, "neighbours": 4, "spins": "parallel", "J_meV": 6.9}, {"pair": "Sc2–Sc2", "distance_Å": 4.72, "neighbours": 4, "spins": "parallel", "J_meV": -8.0}, {"pair": "Sc2–Sc2", "distance_Å": 8.18, "neighbours": 4, "spins": "parallel", "J_meV": 1.1}, {"pair": "Sc3–Sc3", "distance_Å": 3.34, "neighbours": 4, "spins": "parallel", "J_meV": 5.8}, {"pair": "Sc3–Sc3", "distance_Å": 3.37, "neighbours": 1, "spins": "opposed", "J_meV": 6.2}, {"pair": "Sc3–Sc3", "distance_Å": 4.72, "neighbours": 4, "spins": "parallel", "J_meV": -5.9}, {"pair": "Sc3–Sc3", "distance_Å": 4.74, "neighbours": 4, "spins": "opposed", "J_meV": -3.2}, {"pair": "Sc3–Sc3", "distance_Å": 6.67, "neighbours": 4, "spins": "parallel", "J_meV": -1.2}]}, "structure": {"cell": {"a": 3.335, "c": 14.536}, "sites": [["Sc", "1a", 0, 0, 0], ["Sc", "2g", 0, 0, 0.2301], ["Sc", "2h", 0.5, 0.5, 0.3839], ["Zn", "1b", 0, 0, 0.5], ["Zn", "2h", 0.5, 0.5, 0.1163]], "relaxed_in": "r²SCAN", "starting_structure": "a calculated one from the Alexandria database"}, "ground_state": {"method": "r²SCAN", "program": "dft", "energy_above_hull_meV_per_atom": 35, "magnetic_order": "antiferromagnetic"}, "notes_on_the_results": {"notes": ["In this calculation it is a metal. The moment on Sc1 (0.11 μB) counts as induced, and not as a spin. Induced moments are by Hirshfeld's partitioning.", "All of one atom's couplings add up to: Sc2 +91.7, Sc3 +85.8 meV. In such a sum each counts as positive where it favours this order. The model fades them out between 12 and 24 Å, and each sum is of the faded ones, though the chief couplings are given whole. In the model, parallel spins lie 6.3 meV per spin above this order, with the structure held.", "Cooled in UppASD, the model ends in a spiral or canted state, 0.08 meV per spin below this order. That gain is 0.2% of the cooled state's energy. In that state the Sc2–Sc3 pairs at 3.25 Å that are parallel in this order have a mean cosine of +0.95, and the Sc2–Sc2 pairs at 4.72 Å that are parallel in this order have a mean cosine of +0.81.", "In a classical Monte Carlo (UppASD) the cooled state orders at 153 K, against 344 K in mean field. That state isn't the collinear order that was calculated, but is nearly level with it and has no net moment either, so its temperatures are taken for the crystal's. Moments this small change their size as they turn, which the model leaves out, so the temperatures may be wrong by a factor of two or more. Couplings that oppose this order cancel 40% of those that favour it. The Monte Carlo's figure is sensitive to errors in that share.", "The response is on a k-mesh of 324 points, with a smearing of 0.1 eV.", "A metal's distant couplings converge slowly. In our test on 142 metals of up to 16 atoms, by the force theorem, a k-mesh 1.5 times as fine, with the couplings faded out by 36 Å, changed the mean-field temperature by a median 1%. It changed those stiffnesses and magnon speeds that we would give as values by a median 3%, and one in ten by over 14%, and it reversed the order's stability against small turns in 9 of the metals."]}, "run_times": {"this_property": ["r²SCAN single point (16 atoms, 64 k-points, spin-polarised, light settings): 14 s on 4 vCPUs (AMD EPYC).", "r²SCAN single point with exchange couplings (16 atoms, 324 k-points, spin-polarised): 33 min on 60 vCPUs (Intel Xeon).", "UppASD, classical Heisenberg Monte Carlo temperature scan with the model's ground state and spin waves (8 spins and 5,758 couplings per cell, supercells of some thousands of spins): 17 min on 4 vCPUs (AMD EPYC).", "Together these used 34 vCPU-hours."]}}